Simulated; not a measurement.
{"formula": "FeTa2O6", "space_group": "P4_2/mnm", "property": "surface energy and band edges", "of": {"face": "(1 1 0)", "termination": "2 O, with O at 0.12 Å beneath it as cut"}, "method": {"name": "r²SCAN+U (U = 2.5 eV on Fe) on a slab", "program": "dft", "known_error": "Magnets with a gap are untested, and on ten faces of other crystals ionisation energies were on average 0.8 eV too low in r²SCAN and 0.4 eV off in HSE06, and up to 1.7 and 1.1 too low. No slab in those tests had a U."}, "notes": ["Those differ slightly, which adds to the error of any difference between the runs, and can by itself fail a check.", "The slab was started in the crystal's magnetic order, and no other was tried at the face.", "The band edges are the crystal's own, and leave out the face's states in the gap.", "The moments are sizes, for each element's outermost atoms, however deep those lie. Each is within a sphere whose radius is about 0.4 of its atom's shortest bond, so a change in that bond at the face changes the value by that alone.", "The cut breaks 6.4 Ta–O (1.98 Å) and 3.2 Fe–O (2.10 Å) bonds per nm², for the two new faces together.", "The slab is bare and stoichiometric. A learned potential (PET-OMat) chose its cut and starting positions, from which r²SCAN+U relaxed it, with its middle held. A reconstruction may have been missed.", "The values leave out spin–orbit coupling.", "The remaining notes are on the crystal's structure and ground state.", "In our tests on oxides, the gap in r²SCAN with a U missed measured ones by 0.5 eV on average, and was about as often too wide as too narrow.", "r²SCAN+U can choose the wrong magnetic order, or give one to a crystal that really has none."], "caution": "Some of these results are doubtful; see the notes after them.", "values": {"surface_energy_J_per_m2": 1.12, "ionisation_energy_eV": 6.51, "electron_affinity_eV": 4.42, "gap_at_face_eV": 1.23, "filled_surface_states_above_valence_top_eV": 0.85, "tensile_surface_stress_averaged_over_directions_N_per_m": 0.3, "outer_atoms_move_out_from_slab_middle_A": {"O": -0.04}, "moment_within_spheres_of_topmost_atoms_μB": {"Fe": 3.36}, "their_moment_within_spheres_in_the_crystal_μB": {"Fe": 3.49}}, "structure": {"cell": {"a": 4.77, "c": 9.204}, "sites": [["Fe", "2a", 0, 0, 0], ["Ta", "4e", 0, 0, 0.3307], ["O", "4f", 0.3116, 0.3116, 0], ["O", "8j", 0.2932, 0.2932, 0.32]], "relaxed_in": "r²SCAN+U (U = 2.5 eV on Fe)", "starting_structure": "a measured one from the Crystallography Open Database", "slab": {"atoms": 216, "thickness_A": 20.2, "surface_cell": {"a": 9.2, "b": 13.49, "gamma": 90.0}}}, "ground_state": {"method": "r²SCAN+U", "program": "dft", "energy_above_hull_meV_per_atom": 0, "magnetic_order": "antiferromagnetic"}, "notes_on_the_results": {"notes": ["The surface energy isn't converged with thickness, or else the two slabs' spins or orbitals are in different states: a thinner slab gives 1.01 J/m².", "A calculation of the band edges in HSE06 failed.", "The surface stress isn't converged with thickness: a thinner slab gives 1.5 N/m.", "In the slab's middle, the orbitals that have a U started from the crystal's own filling. Near its faces they went on from a thinner slab's, which had started from that too. The free atoms were slightly shaken. Some or all of the outer Fe ions ended in another filling than the crystal's. The outer ions' other fillings weren't searched, and one may lie lower."]}, "run_times": {"this_property": ["The learned potential PET-OMat, first guess at the structure, which DFT may not use (36 atoms): 11 s on 4 vCPUs (AMD EPYC).", "The learned potential PET-OMat, screening and relaxations of candidate slabs, 4 runs: from 71 s (at most 96 atoms, 1 face) to 11 min (at most 200 atoms, 9 faces) on 16 vCPUs (Intel Xeon), summing to 16 min.", "r²SCAN+U relaxation in a fixed cell, 7 runs (spin-polarised): from 1.9 min (36 atoms, 48 k-points, 5 steps) to 34 min (144 atoms, 4 k-points, cell with vacuum, 12 steps) on 16 vCPUs (AMD EPYC), summing to 59 min.", "r²SCAN+U relaxation in a fixed cell (216 atoms, 4 k-points, spin-polarised, cell with vacuum, 8 steps): 13 min on 32 vCPUs (AMD EPYC).", "r²SCAN+U single point, 12 runs (spin-polarised): from 17 s (36 atoms, 45 k-points) to 11 min (216 atoms, 6 k-points, cell with vacuum) on 16 vCPUs (AMD EPYC), summing to 35 min.", "r²SCAN+U single point with band energies, 4 runs (spin-polarised): from 23 s (36 atoms, 45 k-points, bands at 1 k-point) to 22 min (216 atoms, 6 k-points, bands at 14 k-points, cell with vacuum) on 16 vCPUs, summing to 38 min.", "HSE06 single point with band energies (36 atoms, 45 k-points, bands at 6 k-points, spin-polarised): 2.6 min on 32 vCPUs (AMD EPYC).", "PBEsol+U single point, 2 runs (36 atoms, 12 k-points, spin-polarised): 23 s each on 4 vCPUs (AMD EPYC).", "PBEsol+U search for the lowest filling of the orbitals (36 atoms, 12 k-points, spin-polarised, light settings): 2.0 min on 4 vCPUs (AMD EPYC).", "HSE06 single point with band energies (36 atoms, 45 k-points, bands at 6 k-points, spin-polarised): 20 min on 32 vCPUs (AMD EPYC).", "HSE06 single point, with its SCF unconverged, 2 runs (144 atoms, 2 k-points, spin-polarised, cell with vacuum): 63 min to 1.8 h each on 32 vCPUs (Intel Xeon).", "r²SCAN+U relaxation in a fixed cell, with its SCF unconverged (72 atoms, 8 k-points, spin-polarised, cell with vacuum): 14 min on 16 vCPUs (AMD EPYC).", "r²SCAN+U relaxation in a fixed cell (72 atoms, 8 k-points, spin-polarised, cell with vacuum, 24 steps): 2.5 h on 32 vCPUs (AMD EPYC).", "HSE06 single point, unfinished, 2 runs (72 atoms, 6 k-points, spin-polarised, cell with vacuum): 15 h each on 16 vCPUs (AMD EPYC).", "Together these used 715 vCPU-hours.", "These runs were for 3 cuts of its faces together."]}}